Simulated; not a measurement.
{"material": "amorphous SiO₂/largely crystalline HfO₂ with an oxide layer of 75% In and 25% Ti", "family": "dipole layers between amorphous silica and largely crystalline hafnia", "design": {"dopant": "In", "codopant": "Ti", "share": 25}, "added_cations_1e14_per_cm2": {"In": 5.44, "Ti": 1.81}, "method": "Learned potentials made this structure. NEP89 quenched the two films, and PET-MAD relaxed them, and then, with every mass set to 25 u, melted the middle of the stack at 5000 K, held it at 3200 K for 4.5 ps, cooled it to 1400 K in 9 ps and then to 100 K, and relaxed it. r²SCAN at 500 eV (PAW, Γ point, dipole correction) then relaxed it for up to 12 steps, towards 0.12 eV/Å. Atoms tagged 0 stayed where the potentials put them, and those tagged 2 moved as one body. The undoped stacks' and crystalline oxides' values were calculated beforehand in the DFT code, with the same PAW files. A threshold shift is the vacuum step of a blank, which is the same stack with a layer of HfO₂, less this stack's.", "check_against_measurements": "This method missed its check: for six elements, differences between mean shifts were 0.32 V off, where 0.25 was allowed and predicting no change gives 0.44. That supports a large change's direction, and not its size. The other quantities are unchecked. No measured shift was compared for In. Measured with Ti alone, in other stacks: about +0.25 V for 1 nm of its oxide (Maeng et al., Applied Physics Letters 96, 082905, 2010).", "limits": "There is no silicon channel, gate metal or fixed charge, and the layer was put at the interface by hand. The potentials have no explicit long-range electrostatics. PET-MAD's energies favour large dipoles more than r²SCAN's do, so it probably exaggerates differences between layers. The slab's free faces can set its gap. The melt's height is fixed by an assumed volume for each oxide, which the added thickness mostly repeats.", "note": "This is one small glass. Its step scatters from glass to glass by 0.6 to 1.2 V, depending on the layer, so only the mean of many is a prediction. A state's shares are as the DFT code divides it among the atoms, and another division would give other shares.", "zero_of_the_shifts": "The blank only adds HfO₂ to HfO₂, which should shift nothing, yet its vacuum step lies 0.26 ± 0.05 V from that of the stack with no layer, for an unknown cause. So the zero of these shifts is unsure by about that much, and those from the blank were mostly more negative than the measured ones. This layer's mean shift is negative from the blank and positive from the stack with no layer, so the calculation doesn't show which way it moves a threshold.", "threshold_shift_of_all_cells_V": {"mean": -0.043, "standard_error": 0.065, "cells": 127, "mean_from_the_stack_with_no_layer": 0.22}, "r2SCAN": {"vacuum_step_hafnia_less_silica_eV": -1.227, "slab_gap_eV": 2.892, "highest_filled_state_shares": {"O": 0.94, "Si": 0.0, "Hf": 0.06, "In": 0.0, "Ti": 0.0}, "lowest_empty_state_shares": {"O": 0.53, "Si": 0.03, "Hf": 0.06, "In": 0.34, "Ti": 0.04}, "threshold_shift_V": -0.595, "largest_force_left_eV_per_angstrom": 0.068, "dopants": {"In": {"effective_coordination_number": 4.45, "oxygen_bond_angstrom": 2.114, "share_of_its_oxygens_on_Si": 0.45, "share_of_its_oxygens_on_Hf": 0.64}, "Ti": {"effective_coordination_number": 4.07, "oxygen_bond_angstrom": 1.871, "share_of_its_oxygens_on_Si": 0.25, "share_of_its_oxygens_on_Hf": 0.62}}, "Si_O_Si_bridges": 39, "oxygens_on_one_Si": 19, "O_O_bonds": 0}, "structure_from_the_learned_potentials": {"cell_angstrom": [10.5, 10.5, 29.0], "elements": "O O Si O O O O O O Si Si Si Si O O Si O Si O O O Si Si O O Si O O Si O O O O Si O Si Si O O Si O O O O O O O O Si O O O Si O O O O Si Si Si Si O Si Si O O O O O Si O O Hf O O Hf O Hf Hf O O O Hf Hf O O Hf O Hf O Hf O O O Hf O Hf O O O O O Hf O O O O O O O O O O O O O O O O Hf O O Hf Hf O O O Hf O O Hf Hf O O O Hf O O Hf Hf O Hf Hf Hf O O O O O O O O O In O O In Ti In O In O Ti In In", "tags": "110010010100100011101110111010101001111001101001011001010110000100111010212121212121211122222212111112212222111211112111111211222211222212212122111111111111111111111", "positions_angstrom": [[0.604, 2.926, 12.906], [4.418, 8.678, 9.87], [0.344, 5.976, 6.194], [9.718, 9.804, 5.382], [5.49, 2.356, 10.371], [4.152, 6.838, 7.881], [7.251, 0.693, 5.267], [7.597, 4.939, 11.659], [0.529, 8.757, 7.501], [3.294, 1.537, 15.52], [0.458, 9.596, 8.873], [3.5, 6.407, 6.454], [4.345, 5.467, 11.159], [6.832, 5.11, 6.744], [0.654, 3.058, 7.926], [5.507, 4.121, 6.612], [7.13, 10.102, 9.759], [8.212, 9.115, 10.523], [7.937, 5.424, 9.152], [6.113, 8.684, 7.886], [3.027, 2.136, 8.951], [4.355, 3.051, 9.418], [7.247, 6.03, 10.456], [4.323, 5.068, 5.997], [8.216, 9.511, 12.09], [1.418, 9.511, 11.55], [7.618, 8.336, 17.953], [5.189, 3.599, 8.12], [1.368, 2.056, 8.953], [5.562, 2.706, 5.74], [5.647, 6.021, 10.323], [8.28, 10.356, 7.47], [6.846, 1.891, 15.95], [6.818, 10.139, 8.153], [4.544, 0.043, 5.35], [0.654, 3.115, 14.501], [6.764, 7.08, 18.891], [5.333, 8.328, 12.326], [9.583, 9.262, 9.696], [5.759, 1.071, 5.904], [3.595, 9.379, 7.501], [8.246, 7.566, 13.838], [8.968, 3.422, 17.745], [9.48, 6.137, 7.124], [4.773, 4.967, 12.627], [8.721, 3.647, 7.474], [3.735, 7.748, 5.492], [1.58, 9.184, 9.956], [0.486, 8.895, 5.867], [0.871, 2.599, 10.379], [7.763, 7.542, 10.58], [1.92, 6.02, 6.672], [4.563, 8.34, 8.305], [4.511, 1.636, 14.452], [1.916, 9.595, 5.422], [3.689, 4.299, 10.251], [0.292, 7.362, 5.298], [4.012, 8.267, 11.377], [6.123, 1.758, 14.467], [8.717, 0.44, 5.998], [3.476, 9.358, 5.872], [0.119, 4.393, 5.715], [10.071, 3.192, 6.709], [0.149, 1.964, 11.675], [9.642, 1.796, 5.997], [0.574, 0.648, 8.497], [2.942, 9.276, 12.069], [0.908, 0.521, 11.786], [6.67, 2.89, 13.437], [8.234, 5.179, 7.611], [0.688, 8.558, 15.008], [5.866, 0.78, 7.5], [6.598, 5.88, 22.207], [3.116, 7.349, 16.385], [4.849, 6.993, 21.916], [6.784, 8.91, 13.466], [6.596, 4.506, 23.679], [4.923, 4.224, 19.655], [1.35, 3.216, 23.307], [6.722, 8.22, 20.147], [3.1, 4.507, 23.678], [6.516, 0.284, 19.984], [8.349, 8.466, 23.302], [2.943, 1.583, 18.573], [1.351, 9.721, 21.72], [6.801, 0.354, 14.025], [7.873, 7.382, 16.119], [8.362, 0.588, 17.921], [3.098, 5.88, 22.204], [3.098, 9.756, 23.679], [10.099, 0.633, 22.203], [10.099, 4.509, 23.679], [3.099, 2.066, 23.733], [6.599, 7.316, 23.732], [1.145, 9.206, 19.621], [1.35, 4.47, 21.723], [8.701, 0.72, 15.52], [10.071, 5.556, 20.005], [8.515, 9.253, 15.578], [5.23, 7.576, 18.321], [4.911, 10.342, 17.884], [8.347, 4.471, 21.724], [8.349, 3.216, 23.306], [4.54, 5.054, 17.971], [10.099, 2.068, 23.731], [3.098, 7.315, 23.729], [4.849, 1.744, 21.916], [10.099, 7.319, 23.73], [7.656, 5.954, 18.012], [0.989, 8.454, 17.61], [9.909, 8.351, 19.771], [8.347, 9.72, 21.719], [6.522, 5.719, 20.055], [10.027, 0.367, 20.029], [1.426, 0.268, 18.327], [3.362, 0.318, 20.101], [8.348, 6.995, 21.915], [3.055, 5.591, 20.118], [6.569, 3.145, 19.207], [8.421, 4.458, 19.462], [3.897, 2.125, 16.901], [3.285, 3.063, 19.803], [10.129, 1.704, 18.468], [6.598, 0.63, 22.206], [9.994, 3.074, 19.946], [1.332, 2.806, 18.191], [10.098, 9.759, 23.672], [1.35, 8.466, 23.303], [4.848, 9.718, 21.722], [1.35, 1.747, 21.916], [8.329, 9.53, 19.557], [1.232, 4.37, 19.578], [4.85, 4.468, 21.721], [6.6, 2.066, 23.732], [6.599, 9.757, 23.678], [4.849, 8.464, 23.305], [3.031, 8.296, 19.48], [8.348, 1.747, 21.915], [3.098, 0.63, 22.207], [3.317, 6.551, 18.304], [1.348, 6.996, 21.914], [4.885, 9.317, 19.707], [10.098, 5.881, 22.207], [4.85, 3.215, 23.305], [7.32, 5.41, 15.315], [0.377, 8.525, 12.307], [10.459, 0.627, 16.486], [9.047, 1.919, 11.472], [6.008, 8.194, 15.265], [9.646, 2.645, 15.052], [1.945, 2.262, 15.038], [9.741, 0.167, 13.895], [2.921, 10.418, 15.804], [9.084, 4.476, 15.991], [0.678, 4.645, 15.068], [3.382, 6.766, 11.321], [4.476, 8.905, 16.379], [1.136, 9.734, 16.392], [6.441, 1.412, 18.074], [9.626, 6.492, 16.229], [1.139, 6.601, 16.069], [1.565, 5.584, 17.94], [9.778, 8.902, 13.716], [7.234, 2.738, 11.331], [6.55, 5.041, 13.522]]}, "structure_after_r2SCAN": {"cell_angstrom": [10.5, 10.5, 29.0], "elements": "O O Si O O O O O O Si Si Si Si O O Si O Si O O O Si Si O O Si O O Si O O O O Si O Si Si O O Si O O O O O O O O Si O O O Si O O O O Si Si Si Si O Si Si O O O O O Si O O Hf O O Hf O Hf Hf O O O Hf Hf O O Hf O Hf O Hf O O O Hf O Hf O O O O O Hf O O O O O O O O O O O O O O O O Hf O O Hf Hf O O O Hf O O Hf Hf O O O Hf O O Hf Hf O Hf Hf Hf O O O O O O O O O In O O In Ti In O In O Ti In In", "tags": "110010010100100011101110111010101001111001101001011001010110000100111010212121212121211122222212111112212222111211112111111211222211222212212122111111111111111111111", "positions_angstrom": [[0.516, 2.925, 12.87], [4.4, 8.692, 9.865], [0.344, 5.976, 6.194], [9.718, 9.804, 5.382], [5.452, 2.355, 10.369], [4.152, 6.838, 7.881], [7.251, 0.693, 5.267], [7.547, 4.937, 11.657], [0.529, 8.757, 7.501], [3.205, 1.504, 15.475], [0.458, 9.596, 8.873], [3.5, 6.407, 6.454], [4.288, 5.469, 11.12], [6.832, 5.11, 6.744], [0.654, 3.058, 7.926], [5.507, 4.121, 6.612], [7.121, 10.116, 9.757], [8.195, 9.112, 10.509], [7.921, 5.406, 9.151], [6.113, 8.684, 7.886], [3.023, 2.122, 8.922], [4.333, 3.046, 9.4], [7.219, 6.024, 10.444], [4.323, 5.068, 5.997], [8.168, 9.49, 12.078], [1.378, 9.499, 11.556], [7.487, 8.337, 17.927], [5.189, 3.599, 8.12], [1.37, 2.051, 8.941], [5.562, 2.706, 5.74], [5.616, 6.021, 10.321], [8.28, 10.356, 7.47], [6.755, 1.87, 15.922], [6.818, 10.139, 8.153], [4.544, 0.043, 5.35], [0.572, 3.092, 14.462], [6.634, 7.074, 18.864], [5.279, 8.281, 12.304], [9.572, 9.266, 9.69], [5.759, 1.071, 5.904], [3.595, 9.379, 7.501], [8.168, 7.57, 13.844], [8.863, 3.421, 17.712], [9.48, 6.137, 7.124], [4.672, 4.985, 12.607], [8.721, 3.647, 7.474], [3.735, 7.748, 5.492], [1.561, 9.169, 9.964], [0.486, 8.895, 5.867], [0.882, 2.582, 10.371], [7.741, 7.538, 10.548], [1.92, 6.02, 6.672], [4.563, 8.34, 8.305], [4.434, 1.58, 14.417], [1.916, 9.595, 5.422], [3.652, 4.301, 10.204], [0.292, 7.362, 5.298], [3.96, 8.258, 11.356], [6.045, 1.735, 14.437], [8.717, 0.44, 5.998], [3.476, 9.358, 5.872], [0.119, 4.393, 5.715], [10.071, 3.192, 6.709], [0.108, 1.952, 11.636], [9.642, 1.796, 5.997], [0.574, 0.648, 8.497], [2.904, 9.267, 12.076], [0.855, 0.504, 11.782], [6.584, 2.873, 13.408], [8.234, 5.179, 7.611], [0.632, 8.499, 14.984], [5.866, 0.78, 7.5], [6.46, 5.848, 22.174], [3.043, 7.286, 16.33], [4.711, 6.962, 21.883], [6.715, 8.901, 13.429], [6.459, 4.476, 23.646], [4.804, 4.204, 19.619], [1.213, 3.185, 23.274], [6.599, 8.201, 20.126], [2.962, 4.476, 23.645], [6.386, 0.272, 19.951], [8.212, 8.435, 23.27], [2.831, 1.55, 18.528], [1.214, 9.69, 21.687], [6.746, 0.338, 14.002], [7.792, 7.366, 16.105], [8.255, 0.58, 17.888], [2.96, 5.848, 22.172], [2.961, 9.726, 23.646], [9.961, 0.602, 22.17], [9.961, 4.478, 23.647], [2.961, 2.035, 23.701], [6.461, 7.285, 23.699], [1.027, 9.193, 19.586], [1.213, 4.44, 21.69], [8.62, 0.69, 15.494], [9.946, 5.537, 19.965], [8.502, 9.226, 15.605], [5.103, 7.573, 18.293], [4.77, 10.334, 17.861], [8.209, 4.44, 21.691], [8.212, 3.184, 23.274], [4.436, 5.055, 17.944], [9.961, 2.037, 23.698], [2.96, 7.284, 23.696], [4.711, 1.713, 21.884], [9.961, 7.288, 23.698], [7.535, 5.959, 17.985], [0.937, 8.431, 17.574], [9.79, 8.338, 19.711], [8.21, 9.69, 21.686], [6.388, 5.709, 20.02], [9.901, 0.347, 20.007], [1.293, 0.256, 18.304], [3.215, 0.281, 20.068], [8.211, 6.964, 21.882], [2.923, 5.555, 20.079], [6.452, 3.126, 19.178], [8.298, 4.446, 19.425], [3.778, 2.118, 16.855], [3.2, 3.013, 19.756], [10.011, 1.684, 18.452], [6.461, 0.599, 22.173], [9.855, 3.055, 19.918], [1.218, 2.781, 18.187], [9.96, 9.728, 23.64], [1.212, 8.435, 23.27], [4.711, 9.686, 21.689], [1.213, 1.716, 21.883], [8.205, 9.51, 19.531], [1.104, 4.356, 19.539], [4.712, 4.438, 21.688], [6.462, 2.035, 23.7], [6.462, 9.726, 23.645], [4.712, 8.432, 23.272], [2.909, 8.264, 19.468], [8.211, 1.716, 21.882], [2.961, 0.599, 22.174], [3.19, 6.536, 18.276], [1.211, 6.965, 21.881], [4.747, 9.299, 19.68], [9.96, 5.85, 22.174], [4.712, 3.184, 23.272], [7.244, 5.396, 15.277], [0.34, 8.505, 12.302], [10.373, 0.629, 16.46], [9.012, 1.907, 11.389], [5.952, 8.214, 15.243], [9.567, 2.617, 15.019], [1.857, 2.217, 14.975], [9.684, 0.126, 13.88], [2.822, 10.392, 15.772], [8.998, 4.45, 15.951], [0.603, 4.62, 15.025], [3.319, 6.768, 11.258], [4.377, 8.867, 16.347], [1.027, 9.716, 16.349], [6.328, 1.393, 18.044], [9.542, 6.462, 16.213], [1.06, 6.558, 16.015], [1.445, 5.56, 17.905], [9.718, 8.864, 13.705], [7.201, 2.738, 11.302], [6.443, 5.035, 13.499]]}, "run_times": ["melt and quench of 2 cells with the learned potential PET-MAD, 64 runs (165 atoms): 2,012 to 5,506 s each on 4 vCPUs (AMD EPYC, Intel Xeon).", "r²SCAN relaxation, 127 runs (165 atoms): 102 to 1,129 s each on 16 vCPUs (AMD EPYC, Intel Xeon).", "HSE06 single point, 4 runs (165 atoms): 474 to 1,427 s each on 16 vCPUs (AMD EPYC, Intel Xeon)."]}